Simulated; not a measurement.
{"formula": "NbOF3", "space_group": "P2_12_12_1", "property": "second-order optical susceptibility", "method": {"name": "r²SCAN perturbation theory to third order, for the electrons at low frequency with the ions held", "program": "The DFT code, with our own scripts for the figures over directions", "known_error": "In our tests on 17 crystals with gaps over 1.5 eV in r²SCAN, a main entry was typically 15% from the one measured with infrared light and at worst 3 times it, in NaNO₂, and small entries were far rougher."}, "notes": ["The response has local fields but no excitons, and keeps r²SCAN's own gap, which is about 4.3 eV on its k-mesh, though a mesh can miss the band edges.", "d is half of χ⁽²⁾, in Voigt's notation with x, y and z along a, b and c. Symmetry, and Kleinman's at low frequency, gives the entries that aren't listed, and all change sign in the inverted crystal.", "A powder's d is Kurtz and Perry's root mean square over orientations, which ignores phase matching. The largest d is a size, without its sign.", "Miller's ratio is the powder's d over the cube of the mean linear susceptibility.", "The remaining notes are on the crystal's structure and ground state.", "In a wide-gap oxide of Ti, V, Nb, Ta, Mo or W, the gap in r²SCAN is typically 0 to 15% below the measured edge of absorption, by our tests."], "structure": {"cell": {"a": 4.983, "b": 5.74, "c": 9.299}, "sites": [["Nb", "4a", 0.1484, 0.0887, 0.1433], ["O", "4a", 0.0149, 0.38, 0.2425], ["F", "4a", 0.027, 0.8749, 0.7385], ["F", "4a", 0.1473, 0.6592, 0.4954], ["F", "4a", 0.2119, 0.1161, 0.5071]], "relaxed_in": "r²SCAN", "starting_structure": "a calculated one from the Materials Project"}, "values": {"powder_d_pm_per_V": 0.21, "largest_d_with_pump_and_harmonic_polarised_alike_pm_per_V": 0.28, "light_polarised_for_that_d": "at θ = 55° from z and φ = 45° from x", "d_pm_per_V": {"d14": -0.25}, "refractive_indices_for_light_polarised": {"along a": 1.681, "along b": 1.856, "along c": 1.732}, "miller_ratio_pm_per_V": 0.023}, "ground_state": {"method": "r²SCAN", "program": "dft", "energy_above_hull_meV_per_atom": 0, "magnetic_order": "none"}, "run_times": {"this_property": ["r²SCAN DFPT Raman tensors and χ⁽²⁾ with their ground state (20 atoms, 24 k-points, 60-point k-mesh for the density and further k-points of its own for the field's response): 1.9 min on 16 vCPUs (AMD EPYC)."]}}